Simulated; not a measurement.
{"formula": "PdAgGa4", "space_group": "Fddd", "property": "plasma frequency and Fermi velocity", "method": {"name": "r²SCAN", "program": "The DFT code and BoltzTraP2 26.3.1", "known_error": "In our tests on 28 metals, its plasma frequencies missed the measured ones by 13% in the median and were mostly too high, most of all in the magnets Fe and FeSn, at 1.7 and 2.6 times the measured."}, "notes": ["BoltzTraP2 interpolated the bands from 1174 irreducible k-points. The sums over the Fermi surface are at 300 K, without spin–orbit coupling. The plasma frequency is Drude's, unscreened. All electrons are taken to have one mean free path λ, which isn't calculated. Correlations that make electrons heavier are left out."], "values": {"plasma_frequency_eV": 6.82, "rms_fermi_velocity_1e5_m_per_s": 9.94, "resistivity_times_mean_free_path_1e-16_ohm_m2": 11.4, "lowest_plasma_frequency_eV": 6.43, "highest_plasma_frequency_eV": 7.19, "resistivity_times_mean_free_path_along_best_axis_1e-16_ohm_m2": 10.6, "resistivity_times_mean_free_path_along_worst_axis_1e-16_ohm_m2": 12.7}, "structure": {"origin_choice": 2, "cell": {"a": 7.231, "b": 8.737, "c": 13.47}, "sites": [["Pd", "8a", 0.125, 0.125, 0.125], ["Ag", "8b", 0.125, 0.125, 0.625], ["Ga", "32h", 0.1194, 0.3712, 0.2315]], "relaxed_in": "r²SCAN", "starting_structure": "a calculated one from the Alexandria database"}, "ground_state": {"method": "r²SCAN", "program": "dft", "energy_above_hull_meV_per_atom": 60, "magnetic_order": "none"}, "notes_on_the_results": {"notes": ["The plasma frequency is 7.19 eV along b, 6.81 along a and 6.43 along c, with a root mean square of 6.82. On their own k-mesh, these sums have 0.32 states per eV and atom at the Fermi level.", "The resistivity times λ is 10.6 × 10⁻¹⁶ Ω m² along b, 10.9 along a and 12.7 along c, with a harmonic mean of 11.4."]}, "run_times": {"this_property": ["r²SCAN single point with band energies, 7 runs (12 atoms, 243 k-points): from 13 s (bands at 175 k-points) to 69 s (bands at 498 k-points) on 16 vCPUs, summing to 3.6 min.", "BoltzTraP2, band interpolation and Boltzmann transport, 4 runs (12 atoms, 8 bands): from 20 s (79 irreducible k-points) to 27 s (1,174 irreducible k-points) on 4 vCPUs (AMD EPYC), summing to 89 s.", "Together these used 64 vCPU-minutes."]}}